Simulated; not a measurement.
{"formula": "Na2LiF3", "space_group": "Immm", "property": "band gap", "method": {"name": "HSE06, without phonons or spin–orbit coupling, but for the values that name the coupling", "program": "dft"}, "structure": {"cell": {"a": 3.09, "b": 4.481, "c": 9.379}, "sites": [["Na", "4i", 0, 0, 0.3324], ["Li", "2a", 0, 0, 0], ["F", "2d", 0.5, 0, 0.5], ["F", "4j", 0.5, 0, 0.1506]], "relaxed_in": "r²SCAN", "starting_structure": "a calculated one from the Alexandria database"}, "values": {"band_gap_eV": 9.13, "gap_type": "direct", "valence_top_at": "Γ", "conduction_bottom_at": "Γ", "least_direct_gap_eV": 9.13, "band_gap_with_spin_orbit_eV": 9.12}, "ground_state": {"method": "r²SCAN", "program": "dft", "energy_above_hull_meV_per_atom": 44, "band_gap_eV": 7.76, "magnetic_order": "none"}, "notes_on_the_results": {"notes": ["The gap with spin–orbit coupling is HSE06's, less the 0.01 eV that the coupling takes from the gap in r²SCAN on this structure."], "on_the_method": {"known_error": "In our tests on 19 halides to which it gave over 6 eV, HSE06 was 2 eV narrower than the measured gap on average."}}, "run_times": {"this_property": ["HSE06 single point with band energies (6 atoms, 72 k-points, bands at 1 k-point): 3 s on 16 vCPUs (AMD EPYC).", "r²SCAN+SOC single point with band energies (6 atoms, 135 k-points, with a search for the band edges over many further k-points): 5 s on 16 vCPUs (Intel Xeon).", "Together these used 2.1 vCPU-minutes.", "Of these, the runs added for a study of the band edges with spin–orbit coupling (methods run: r²SCAN+SOC) used 80 vCPU-seconds.", "A calculation may also rest on runs that weren't added for it."]}}